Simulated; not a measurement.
{"title": "First ligand exchange, on hydroxylated α-Al₂O₃(0001), with 15.3 bridging OH per nm²: Sn(iPr)(NMe₂)₃ binds at O–H and loses NMe₂ as HNMe₂", "sort": "first ligand exchange", "process": "Steps of this sort occur in a precursor's half-cycle of atomic layer deposition. These molecules and this surface are one of many combinations that were calculated for comparison, and need not be a working process.", "equation": "O–H* + Sn(iPr)(NMe₂)₃ → O–Sn(iPr)(NMe₂)₂* + HNMe₂", "notation": "A star marks what is bound to the surface. iPr is isopropyl and NMe₂ is dimethylamido.", "surface": "hydroxylated α-Al₂O₃(0001), with 15.3 bridging OH per nm²", "molecules": ["Sn(iPr)(NMe₂)₃, tris(dimethylamido)(isopropyl)tin", "HNMe₂, dimethylamine"], "series": [{"series": "on several surfaces: Sn(iPr)(NMe₂)₃ binds at X–H and loses NMe₂ as HNMe₂", "what_changes": "the surface", "here": "hydroxylated α-Al₂O₃(0001), with 15.3 bridging OH per nm²"}, {"series": "on hydroxylated α-Al₂O₃(0001), with 15.3 bridging OH per nm²: a precursor of Sn binds at O–H and loses NMe₂ as HNMe₂", "what_changes": "the rest of the precursor", "here": "Sn(iPr)(NMe₂)₃"}], "method": {"slab": "The slab was cut from the bulk crystal, with 4 Al–O₃–Al layers, of which the lowest is held. Each outer Al was replaced by three H. Its back is bare and relaxed. The cell has r²SCAN+rVV10's own lattice constants. For this record DFT relaxed all but the 35 held atoms of the slab's 154 (Al₄₉H₂₁O₈₄), in a periodic cell of 12.58 by 12.58 Å at 120° (1.37 nm²) that is 27.5 Å high. Any DFT that went into making the slab beforehand, as for its lattice constants, was done in our DFT code, another plane-wave PAW code.", "dft": "Plane-wave PAW DFT in VASP 6.6.1, with a cutoff of 500 eV, the Γ point alone, Gaussian smearing of 0.01 eV and a dipole correction. Each gas is one molecule in a box, at the same cutoff. The PAW datasets are VASP's Al, C_GW_new, H_GW, N_GW_new, O_GW_new and Sn_d, whose projectors are applied in real space on slabs. Structures were converged on r²SCAN+rVV10's own forces, to 0.03 eV/Å unless a doubt says otherwise, by our optimiser, in which a learned potential only chooses the next point. Each energy is then a single point from a fresh start, with its total moment held at a whole number. Where a closed shell on a slab had orbitals that polarise easily, or a narrow gap, a start with opposed moments was tried too, and a triplet if that won, if the gap was narrow or, in r²SCAN+rVV10, if one atom had filled and empty levels close together. A molecule with a small gap was tried at other total moments. Other methods began from r²SCAN+rVV10's moments, and on a slab kept an open shell's total. The lowest state is given, and that search can miss a lower one. The values in HSE06-D3(BJ), rev-vdW-DF2 and RPBE are such single points on r²SCAN+rVV10's structures, and not those methods' own minima or saddles. RPBE has no dispersion term, so can put a state that dispersion binds, as it does a large adsorbed molecule, far too high. Short launches in RPBE start each run, seed its spins, and print the charges of r²SCAN+rVV10's orbitals, which they then hold still. Their energies and forces, of which VASP can warn, aren't used.", "search": "Paths were searched with the potential PET-MAD (PET-MAD-S 1.6, learned from r²SCAN without spin), with D3(BJ) added. From 28 choices of reacting atoms it relaxed 333 poses with the bonds half made, tried to climb from 35 of them to saddles, and drove the bonds from 20 other starts, and found 32 paths, repeats included. The choices were of these sorts: at an OH bonded to two Al, with that group's own hydrogen; at an OH bonded to two Al, with the proton of a neighbour, an OH bonded to two Al; at an OH bonded to two Al, with that group's own hydrogen, from a start that also touches an OH bonded to two Al. A second learned potential made 192 further searches for saddles and relaxed 200 poses of the adsorbed gas. 6 of the lowest paths were then tried in DFT. The record gives one that runs downhill from the gas if there is one, and otherwise the lowest, preferring those without side reactions. Each saddle has a negative curvature in DFT, and was followed down on both sides. A lower path, or another reaction altogether, may exist. Any barrier between the gas and the path's start wasn't searched for in DFT.", "zero_point_terms": "They are harmonic, from the vibrations of 14 atoms at and around the reacting bonds, with all the others held. Each is for r²SCAN+rVV10's own states, and needn't suit a method whose value is between others. None is given for a value whose free molecule isn't wholly among those atoms. DFT's are from central differences of 0.03 Å, which soften the turning of an X–H, so that a free H₂'s or HF's reads up to about 200i cm⁻¹. "}, "known_errors": ["This sort of step missed our check against measurements. Against 4 measured apparent activation energies, of silanes with silica's OH and of water with Al–CH₃, with zero-point terms added, r²SCAN+rVV10 was off by 0.27 eV on average (31% of their mean size), and too low in 2. On the same structures the error was 0.26 eV (30%) in HSE06-D3(BJ), 0.28 eV (33%) in rev-vdW-DF2, 0.48 eV (56%) in RPBE. Of 5 differences over 0.3 eV between those cases, r²SCAN+rVV10 had the right sign in 3, and was off by 0.45 eV (55%) on average. One reference was measured in supercritical CO₂, and one is our slope through two measured rates. No barrier of a metal precursor, or on a nitride, was checked. As a rough test of energies, one molecule's ligand exchanges in r²SCAN+rVV10 released this share of a whole cycle's measured heat, which includes the film's condensation: 72% for Al₂O₃. These checks, and any counts of repeated searches, are from calculations in our DFT code, another code. On our DFT code's structures for 81 cases, VASP's barriers and energies differed from that code's by a mean 0.016 eV in r²SCAN+rVV10 (1.4% of their mean size), by 0.009 eV or less in HSE06-D3(BJ) and RPBE (under 1%), and by 0.031 eV in rev-vdW-DF2 (3%). In the 38 quickest of 64 cases that were repeated whole, r²SCAN+rVV10's values differed by a median 0.013 eV (1%). But three of those searches ended with another path or site, and had values up to fourfold, or 1.5 eV, apart.", "In 97 random steps of this kind, searched with one potential, a second search with twice the tries found a path more than 0.1 eV lower, or one with no barrier, in 16, where barriers averaged 0.9 eV. Three slower ones hadn't ended, and neither search can find a mechanism that wasn't among its routes.", "In our DFT code, a finer k-mesh moved barriers and reaction energies by under 0.01 eV on average (under 1%), and by 0.17 eV at most.", "Energies are electronic ones, extrapolated to no smearing, with no zero-point, thermal or entropy terms and no spin–orbit coupling. They hold for this slab and coverage, and the slab's size wasn't varied for this case."], "doubts": ["Some of these results are doubtful; see the notes after them."], "reacting_bonds": {"site_and_mechanism": "at an OH bonded to two Al, with that group's own hydrogen, from a start that also touches an OH bonded to two Al (as the search began, since a pair that it drew together doesn't meet on the path)", "bonds_to_form": ["H140–N176", "Sn155–O119"], "bonds_to_break": ["O119–H140"], "pairs_that_the_search_drew_together": ["Sn155–O127"], "bonds_free_to_break_or_stay": ["Sn155–N176"]}, "outcome": "One saddle was found on the path.", "values": [{"quantity": "barrier", "definition": "The energy of the saddle less that of intermediate 1.", "eV": {"r²SCAN+rVV10": 0.71, "HSE06-D3(BJ)": 0.77, "rev-vdW-DF2": 0.62, "RPBE": 0.94}, "agreement": "The slab's 3 methods with dispersion span 0.15 eV, or 21% of r²SCAN+rVV10's value.", "zero_point_term_to_add_eV": {"r²SCAN+rVV10": 0.01}}, {"quantity": "saddle's energy from the gas", "definition": "The energy of the saddle less that of the reactants apart. It's negative where the saddle lies below the gas's level.", "eV": {"r²SCAN+rVV10": -0.6, "HSE06-D3(BJ)": -0.65, "rev-vdW-DF2": -0.58, "RPBE": 1.6}, "agreement": "The slab's 3 methods with dispersion agree on the sign, and span 0.07 eV, or 12% of r²SCAN+rVV10's value. RPBE, without dispersion, has the opposite sign to r²SCAN+rVV10."}, {"quantity": "reverse barrier", "definition": "The energy of the saddle less that of the path's end.", "eV": {"r²SCAN+rVV10": 0.08, "HSE06-D3(BJ)": 0.03, "rev-vdW-DF2": 0.02, "RPBE": -0.26}, "agreement": "The slab's 3 methods with dispersion span 0.06 eV. RPBE, without dispersion, has the opposite sign to r²SCAN+rVV10.", "zero_point_term_to_add_eV": {"r²SCAN+rVV10": -0.01}}, {"quantity": "largest rise", "definition": "Each method's own largest rise from one state to a later one, between the reactants and the products, among the states that it calculated. In r²SCAN+rVV10 it's from intermediate 1 to the saddle.", "eV": {"r²SCAN+rVV10": 0.71, "HSE06-D3(BJ)": 0.77, "rev-vdW-DF2": 0.62, "RPBE": 1.85}, "agreement": "The slab's 3 methods with dispersion span 0.15 eV, or 21% of r²SCAN+rVV10's value.", "zero_point_term_to_add_eV": {"r²SCAN+rVV10": 0.01}}, {"quantity": "adsorption energy", "definition": "The energy of intermediate 1 less that of the reactants apart. It's negative where the gas binds, before it reacts. Only places near the reacting sites were searched.", "eV": {"r²SCAN+rVV10": -1.31, "HSE06-D3(BJ)": -1.41, "rev-vdW-DF2": -1.19, "RPBE": 0.66}, "agreement": "The slab's 3 methods with dispersion agree on the sign, and span 0.22 eV, or 17% of r²SCAN+rVV10's value. RPBE, without dispersion, has the opposite sign to r²SCAN+rVV10."}, {"quantity": "reaction energy", "definition": "The energy of the products apart less that of the reactants apart. It's negative where the step releases energy. The surface after was relaxed from this path's end, and may not be in its lowest form.", "eV": {"r²SCAN+rVV10": -1.22, "HSE06-D3(BJ)": -1.36, "rev-vdW-DF2": -1.12, "RPBE": 0.39}, "agreement": "The slab's 3 methods with dispersion agree on the sign, and span 0.24 eV, or 20% of r²SCAN+rVV10's value. RPBE, without dispersion, has the opposite sign to r²SCAN+rVV10."}, {"quantity": "reaction energy to the lowest product found", "definition": "The same equation's energy, to the lowest product of a separate search over sites and conformers, which a learned potential proposed and DFT relaxed. No path to that product was calculated. This case's series take this value. Its route or site, before it relaxed: at an OH bonded to two Al, with that group's own hydrogen. In it O114 is bonded to Al110, Al100 and Sn155; Sn155 is bonded to O114, N176, N185 and C157.", "eV": {"r²SCAN+rVV10": -1.41, "HSE06-D3(BJ)": -1.55, "rev-vdW-DF2": -1.3, "RPBE": 0.21}, "agreement": "The slab's 3 methods with dispersion agree on the sign, and span 0.25 eV, or 18% of r²SCAN+rVV10's value. RPBE, without dispersion, has the opposite sign to r²SCAN+rVV10."}, {"quantity": "reaction energy before anything leaves", "definition": "The energy of the path's end less that of the reactants apart.", "eV": {"r²SCAN+rVV10": -0.68, "HSE06-D3(BJ)": -0.68, "rev-vdW-DF2": -0.6, "RPBE": 1.85}, "agreement": "The slab's 3 methods with dispersion agree on the sign, and span 0.08 eV, or 12% of r²SCAN+rVV10's value. RPBE, without dispersion, has the opposite sign to r²SCAN+rVV10."}, {"quantity": "desorption energy of what leaves", "definition": "The energy of the products apart less that of the path's end. It includes the surface's relaxation afterwards, and no barrier to it was searched for.", "eV": {"r²SCAN+rVV10": -0.54, "HSE06-D3(BJ)": -0.68, "rev-vdW-DF2": -0.52, "RPBE": -1.46}, "agreement": "The slab's 3 methods with dispersion agree on the sign, and span 0.16 eV, or 30% of r²SCAN+rVV10's value. RPBE, without dispersion, has the same sign as r²SCAN+rVV10."}], "notes": ["Where two minima follow each other on the path, the saddle between them wasn't located. They can differ in conformation or in bonding.", "No rate is given, since the barrier or the vibrations that were calculated don't support one.", "HSE06-D3(BJ)'s exact exchange is on VASP's coarser grid (PRECFOCK = Fast). "], "states": {"about": "All of these are r²SCAN+rVV10's, unless a key names another method. An atom's number is its place in the cell, and a bonded neighbour is any atom within about 1.3 times the sum of the covalent radii, which at a saddle can be a mere contact. Energies count from the surface before the step, with any arriving gas far away. An imaginary wavenumber is from DFT's curvature along a direction that the optimiser's model gave, so its size is roughly a lower limit. Stiff vibrations are the harmonic ones above 1300 cm⁻¹, of the atoms around the reacting bonds alone. A slab's gap and edges are those of the whole thin slab at its k-points, surface states and underside included, so they aren't the material's own. Where a molecule has no bound empty level, its LUMO is a state of its box. The dipole is the whole cell's, and is positive where its positive end is on top. Bader's charges are from VASP's smooth valence density, in basins that critic2 found, and in tests lay up to 0.23 e from those of our DFT code (about 6% of Si's, and 10% of H's). Bader's charges are left out where their basins were doubtful, and on a slab with covalent bonds between like atoms, where their signs can mislead. Hirshfeld's are on another scale, and are usually several times smaller. ", "in_order": [{"state": "the surface before the step", "is": "a minimum", "lengths_Å": {"O119–H140": 0.96}, "stiff_vibrations_per_cm": [3582, 3808], "bonded_neighbours_Å": {"O119": "H140 0.96, Al108 1.83, Al105 1.94", "O127": "H150 0.97, Al108 1.82, Al99 1.93", "H140": "O119 0.96"}, "bader_charges_e": {"O119": -1.47, "O127": -1.52, "H140": 0.63}, "hirshfeld_charges_e": {"O119": -0.26, "O127": -0.3, "H140": 0.15}, "gap_eV": {"r²SCAN+rVV10": 4.96, "HSE06-D3(BJ)": 5.6}, "band_edges_from_the_vacuum_eV": {"r²SCAN+rVV10": {"highest_filled": -5.57, "lowest_empty": -0.6}, "HSE06-D3(BJ)": {"highest_filled": -6.36, "lowest_empty": -0.76}}, "dipole_e_Å": 0.85}, {"state": "the arriving gas", "is": "a molecule of SnC₉H₂₅N₃", "lengths_Å": {"Sn155–N176": 2.04}, "bonded_neighbours_Å": {"Sn155": "N167 2.03, N176 2.04, N185 2.05, C157 2.17", "N176": "C177 1.45, C175 1.45, Sn155 2.04"}, "hirshfeld_charges_e": {"Sn155": 0.61, "N176": -0.21}, "homo_lumo_gap_eV": {"r²SCAN+rVV10": 3.98, "HSE06-D3(BJ)": 4.62}}, {"state": "the path's start", "is": "a minimum", "energy_eV": -1.29, "lengths_Å": {"H140–N176": 1.89, "Sn155–O119": 4.07, "O119–H140": 0.99, "Sn155–O127": 3.88, "Sn155–N176": 2.06}}, {"state": "intermediate 1", "is": "a minimum", "energy_eV": -1.31, "lengths_Å": {"H140–N176": 1.87, "Sn155–O119": 4.0, "O119–H140": 0.99, "Sn155–O127": 3.93, "Sn155–N176": 2.08}, "stiff_vibrations_per_cm": [3225, 3584], "bonded_neighbours_Å": {"O119": "H140 0.99, Al108 1.83, Al105 1.95", "O127": "H150 0.97, Al108 1.81, Al99 1.92", "H140": "O119 0.99", "Sn155": "N167 2.06, N185 2.07, N176 2.08, C157 2.17", "N176": "C175 1.46, C177 1.47, Sn155 2.08"}, "bader_charges_e": {"O119": -1.51, "O127": -1.53, "H140": 0.67, "Sn155": 1.89, "N176": -1.23}, "hirshfeld_charges_e": {"O119": -0.25, "O127": -0.28, "H140": 0.11, "Sn155": 0.63, "N176": -0.17}, "gap_eV": {"r²SCAN+rVV10": 3.84, "HSE06-D3(BJ)": 4.4}, "dipole_e_Å": 0.79}, {"state": "the saddle", "is": "a saddle", "energy_eV": -0.6, "lengths_Å": {"H140–N176": 1.05, "Sn155–O119": 3.3, "O119–H140": 1.9, "Sn155–O127": 3.8, "Sn155–N176": 2.18}, "angles_deg": {"O119–H140–N176": 143, "Sn155–N176–H140": 103, "H140–O119–Sn155": 53, "N176–Sn155–O119": 57}, "stiff_vibrations_per_cm": [1455, 2998, 3593], "bonded_neighbours_Å": {"O119": "Al108 1.79, Al105 1.88", "O127": "H150 0.97, Al108 1.82, Al99 1.93", "H140": "N176 1.05", "Sn155": "N167 2.05, N185 2.06, N176 2.18, C157 2.17", "N176": "H140 1.05, C175 1.47, C177 1.48, Sn155 2.18"}, "bader_charges_e": {"O119": -1.57, "O127": -1.52, "H140": 0.59, "Sn155": 1.88, "N176": -1.25}, "hirshfeld_charges_e": {"O119": -0.38, "O127": -0.28, "H140": 0.09, "Sn155": 0.67, "N176": -0.06}, "gap_eV": {"r²SCAN+rVV10": 3.47, "HSE06-D3(BJ)": 4.42}, "dipole_e_Å": 1.29}, {"state": "the path's end", "is": "a minimum", "energy_eV": -0.68, "lengths_Å": {"H140–N176": 1.04, "Sn155–O119": 2.5, "O119–H140": 2.45, "Sn155–O127": 3.6, "Sn155–N176": 2.21}, "stiff_vibrations_per_cm": [1328, 1493, 3001, 3589], "bonded_neighbours_Å": {"O119": "Al108 1.83, Al105 1.98, Sn155 2.50", "O127": "H150 0.97, Al108 1.82, Al99 1.94", "H140": "N176 1.04", "Sn155": "N185 2.09, N167 2.13, N176 2.21, C157 2.19, O119 2.50", "N176": "H140 1.04, C175 1.47, C177 1.47, Sn155 2.21"}, "bader_charges_e": {"O119": -1.52, "O127": -1.53, "H140": 0.57, "Sn155": 1.95, "N176": -1.25}, "hirshfeld_charges_e": {"O119": -0.36, "O127": -0.28, "H140": 0.08, "Sn155": 0.66, "N176": -0.07}, "gap_eV": {"r²SCAN+rVV10": 2.89, "HSE06-D3(BJ)": 3.75}, "dipole_e_Å": 0.71}, {"state": "the surface after the step", "is": "a minimum", "lengths_Å": {"Sn155–O119": 2.01, "Sn155–O127": 3.52}, "stiff_vibrations_per_cm": [3571], "bonded_neighbours_Å": {"O119": "Al108 1.86, Al105 2.03, Sn155 2.01", "O127": "H150 0.97, Al108 1.82, Al99 1.94", "Sn155": "O119 2.01, N185 2.08, N167 2.08, C157 2.19"}, "bader_charges_e": {"O119": -1.45, "O127": -1.53, "Sn155": 1.98}, "hirshfeld_charges_e": {"O119": -0.3, "O127": -0.29, "Sn155": 0.69}, "gap_eV": {"r²SCAN+rVV10": 4.14, "HSE06-D3(BJ)": 4.83}, "band_edges_from_the_vacuum_eV": {"r²SCAN+rVV10": {"highest_filled": -4.93, "lowest_empty": -0.79}, "HSE06-D3(BJ)": {"highest_filled": -5.59, "lowest_empty": -0.76}}, "dipole_e_Å": 1.05}, {"state": "the leaving gas", "is": "a molecule of C₂H₇N", "lengths_Å": {"H140–N176": 1.01}, "stiff_vibrations_per_cm": [1474, 3487], "bonded_neighbours_Å": {"H140": "N176 1.01", "N176": "H140 1.01, C175 1.45, C177 1.45"}, "bader_charges_e": {"H140": 0.39, "N176": -1.13}, "hirshfeld_charges_e": {"H140": 0.1, "N176": -0.17}, "homo_lumo_gap_eV": {"r²SCAN+rVV10": 5.13, "HSE06-D3(BJ)": 5.6}}]}, "structures": {"about": "Positions in Å of the reacting groups and the atoms that hold them, with the vacuum along +z. The slab is periodic in its plane, so two bonded atoms may be printed a cell apart. The minima and saddles are r²SCAN+rVV10's.", "the path's start": "Al99 -3.59 11.44 11.39; Al105 -2.71 6.79 11.41; Al108 -1.80 9.38 11.72; O119 -3.01 8.32 12.58; O127 -2.20 10.91 12.61; H140 -2.77 8.09 13.51; H150 -1.45 11.52 12.62; Sn155 -1.60 9.56 16.19; C156 -3.73 11.81 15.79; C157 -2.23 11.63 15.97; C158 -1.71 12.41 17.17; H159 -4.29 11.43 16.64; H160 -3.97 12.89 15.71; H161 -4.11 11.32 14.88; H162 -1.71 11.95 15.05; H163 -2.18 12.07 18.10; H164 -1.95 13.48 17.06; H165 -0.63 12.32 17.31; C166 -0.25 9.45 18.94; N167 -1.35 8.95 18.15; C168 -2.55 8.77 18.95; H169 0.65 9.55 18.33; H170 -0.45 10.43 19.41; H171 -0.02 8.75 19.75; H172 -2.90 9.70 19.43; H173 -3.37 8.37 18.34; H174 -2.36 8.04 19.76; C175 -2.45 6.70 15.85; N176 -2.77 8.05 15.40; C177 -4.22 8.26 15.47; H178 -1.38 6.52 15.83; H179 -2.92 5.98 15.17; H180 -2.81 6.50 16.88; H181 -4.49 9.24 15.06; H182 -4.62 8.18 16.50; H183 -4.72 7.50 14.86; C184 1.19 10.52 15.64; N185 0.29 9.40 15.36; C186 0.99 8.13 15.53; H187 2.06 10.45 14.97; H188 1.59 10.52 16.67; H189 0.70 11.48 15.48; H190 0.39 7.31 15.13; H191 1.92 8.17 14.94; H192 1.25 7.91 16.58", "the saddle": "Al99 -3.58 11.44 11.36; Al105 -2.73 6.85 11.46; Al108 -1.87 9.33 11.76; O119 -3.04 8.29 12.63; O127 -2.19 10.91 12.60; H140 -2.90 7.03 14.04; H150 -1.42 11.51 12.59; Sn155 -2.32 8.88 15.80; C156 -5.15 10.20 15.53; C157 -3.67 10.54 15.44; C158 -3.31 11.70 16.36; H159 -5.48 9.97 16.54; H160 -5.72 11.06 15.16; H161 -5.41 9.36 14.88; H162 -3.42 10.77 14.41; H163 -3.42 11.45 17.42; H164 -3.98 12.54 16.15; H165 -2.28 12.06 16.20; C166 -1.22 7.98 18.55; N167 -2.36 8.46 17.80; C168 -3.48 8.76 18.66; H169 -0.38 7.76 17.89; H170 -0.87 8.72 19.30; H171 -1.46 7.05 19.11; H172 -3.24 9.53 19.41; H173 -4.33 9.13 18.07; H174 -3.82 7.87 19.21; C175 -2.17 5.79 15.58; N176 -2.97 6.92 15.08; C177 -4.39 6.73 15.44; H178 -1.15 5.86 15.21; H179 -2.61 4.86 15.20; H180 -2.18 5.79 16.67; H181 -5.01 7.36 14.81; H182 -4.54 6.93 16.50; H183 -4.66 5.69 15.23; C184 0.26 10.28 15.98; N185 -0.32 9.10 15.35; C186 0.61 7.98 15.35; H187 1.26 10.45 15.57; H188 0.37 10.20 17.08; H189 -0.34 11.17 15.76; H190 0.22 7.17 14.74; H191 1.54 8.31 14.86; H192 0.86 7.60 16.35", "the path's end": "Al99 -3.59 11.44 11.37; Al105 -2.70 6.84 11.48; Al108 -1.85 9.34 11.78; O119 -2.97 8.30 12.78; O127 -2.19 10.92 12.61; H140 -3.27 6.22 14.03; H150 -1.43 11.52 12.61; Sn155 -2.62 8.51 15.25; C156 -5.42 9.94 15.39; C157 -3.93 10.26 15.34; C158 -3.52 11.19 16.47; H159 -5.76 9.70 16.41; H160 -5.99 10.81 15.05; H161 -5.69 9.09 14.75; H162 -3.71 10.71 14.38; H163 -3.61 10.73 17.45; H164 -4.18 12.07 16.46; H165 -2.50 11.55 16.36; C166 -1.49 7.92 18.22; N167 -2.61 8.21 17.36; C168 -3.82 8.22 18.14; H169 -0.55 7.95 17.67; H170 -1.41 8.66 19.04; H171 -1.57 6.93 18.71; H172 -3.78 8.95 18.96; H173 -4.69 8.47 17.53; H174 -4.03 7.24 18.62; C175 -2.34 5.45 15.72; N176 -3.25 6.40 15.06; C177 -4.64 6.20 15.52; H178 -1.37 5.47 15.22; H179 -2.75 4.44 15.65; H180 -2.23 5.72 16.77; H181 -5.30 6.82 14.92; H182 -4.73 6.44 16.57; H183 -4.91 5.15 15.37; C184 -0.12 10.04 15.77; N185 -0.55 8.80 15.13; C186 0.41 7.72 15.29; H187 0.95 10.19 15.57; H188 -0.26 10.05 16.86; H189 -0.67 10.89 15.34; H190 0.09 6.86 14.71; H191 1.37 8.05 14.88; H192 0.58 7.41 16.33"}, "notes_on_the_results": {"doubts": ["The products apart lie below the path's end, so the surface or the molecule has rearranged, and the desorption energy is no plain binding energy.", "At the saddle none of the step's own bonds is clearly forming or breaking: each is either well beyond a bond's length or little changed by the unstable mode, in which H140 moves most. So it's either a very loose saddle or that of another motion on the way, such as a group's turning. Values that rest on it are this path's, and a better path may lie lower."]}, "run_times": ["search for the step's paths with the learned potential PET-MAD and D3(BJ) (192 atoms): 12,601 s on 16 vCPUs (AMD EPYC).", "first guesses at the step's saddles with the learned potential PET-MAD and D3(BJ) (192 atoms): 1,006 s on 16 vCPUs (AMD EPYC).", "searches for saddles and their ends with a learned potential, and not DFT, 3 runs (192 atoms): 39 to 430 s each on one shared H100.", "turning groups about their bonds, with no energies: 4 s on 4 vCPUs (AMD EPYC).", "relaxations with a learned potential, and not DFT, 2 runs (182 to 192 atoms): 38 to 66 s each on one shared H100.", "checks of the proposed structures with the learned potential PET-MAD and D3(BJ), 2 runs (192 atoms): 66 to 514 s each on 8 vCPUs (AMD EPYC).", "r²SCAN+rVV10 relaxation in VASP, with the learned potential PET-MAD choosing the steps, 10 runs (154 to 192 atoms): 570 to 1,449 s each on 32 vCPUs (AMD EPYC, Intel Xeon).", "r²SCAN+rVV10 single point in VASP, after a rough start in RPBE, 14 runs (154 to 192 atoms): 341 to 623 s each on 32 vCPUs (AMD EPYC, Intel Xeon).", "r²SCAN+rVV10 relaxation of a molecule in VASP, with the learned potential PET-MAD choosing the steps, 3 runs (10 to 38 atoms): 92 to 2,268 s each on 8 vCPUs (AMD EPYC).", "r²SCAN+rVV10 single point of a molecule in VASP, after a rough start in RPBE, 3 runs (10 to 38 atoms): 119 to 1,010 s each on 8 vCPUs (AMD EPYC).", "r²SCAN+rVV10 search for saddles and their ends in VASP, with the learned potential PET-MAD choosing the steps (192 atoms): 22,063 s on 32 vCPUs (Intel Xeon).", "search for the lowest product with the learned potential PET-MAD and D3(BJ) (192 atoms): 1,325 s on 16 vCPUs (AMD EPYC).", "rev-vdW-DF2 single point in VASP, after a rough start in RPBE, 6 runs (154 to 192 atoms): 282 to 449 s each on 16 vCPUs (AMD EPYC, Intel Xeon).", "RPBE single point in VASP, after a rough start in RPBE, 6 runs (154 to 192 atoms): 239 to 325 s each on 16 vCPUs (AMD EPYC, Intel Xeon).", "HSE06-D3(BJ) single point in VASP, after a rough start in RPBE, 6 runs (154 to 192 atoms): 426 to 1,411 s each on 32 vCPUs (AMD EPYC, Intel Xeon).", "rev-vdW-DF2 single point of a molecule in VASP, after a rough start in RPBE, 2 runs (10 to 38 atoms): 53 to 5,560 s each on 8 vCPUs (AMD EPYC).", "RPBE single point of a molecule in VASP, after a rough start in RPBE, 2 runs (10 to 38 atoms): 29 to 3,100 s each on 8 vCPUs (AMD EPYC).", "HSE06-D3(BJ) single point of a molecule in VASP, after a rough start in RPBE, 2 runs (10 to 38 atoms): 54 to 267 s each on 8 vCPUs (AMD EPYC, Intel Xeon).", "r²SCAN+rVV10 force constants by finite differences in VASP, 5 runs (154 to 192 atoms): 5,191 to 14,035 s each on 32 vCPUs (AMD EPYC, Intel Xeon).", "r²SCAN+rVV10 force constants by finite differences in VASP, 2 runs (10 to 38 atoms): 1,002 to 6,351 s each on 8 vCPUs (AMD EPYC)."]}